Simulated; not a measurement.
{"formula": "Ti4NiSb2", "space_group": "I4/mcm", "property": "orbital make-up of the electronic states", "method": {"name": "r²SCAN, with Löwdin's projections of the states", "program": "our DFT code", "known_error": "In our tests on 61 crystals, our DFT code and VASP agreed within 0.05 eV on a centre and 1 point on a share nine times in ten, but another choice of orbitals often changes a share by 10 to 60% of itself, and typically moves a centre by 0.1 eV, or by 0.3 for an early metal's d and 0.7 for a metal's p."}, "notes": ["Our DFT code projects the states on free atoms' orbitals, made orthogonal by Löwdin's method, and our own script averages over energy, so counts and shares are approximate.", "A shell's centre is the mean energy of the middle 80% of its filled states, over all its element's atoms, and its marks are the means around their 10% and 90% points. Its count includes its share of the bonds, so a formally empty shell has one too.", "Energies are from the Fermi level, and states are counted down to −12 eV, or −17 for Ti 3d, Sb 5s and Sb 5p. A shell may have gaps between its marks, so its centre is a mean and needn't be a level. Weight in a distant band can pull a mark far out, and the centre too.", "Densities of states are of both spins, and are converged to about 5%, except beside narrow peaks and in dips. Those at the Fermi level are averaged over about 0.1 eV, so beside a steep edge they take in its tail.", "The rest of the states lies in shells that aren't named, such as most elements' outer s, or in no orbital, as between the atoms. Most metals' empty p shells aren't projected on, so their neighbours' counts and shares take in part of that weight.", "These states are calculated without spin–orbit coupling, which would split Sb 5p.", "The remaining notes are on the crystal's structure and ground state.", "r²SCAN can give a metal moments that are too large, or that the real one lacks, and can choose the wrong order."], "values": {"filled_shells": {"Ti 3d": {"electrons_per_atom": 3.0, "centre_eV": -1.78, "lower_mark_eV": -4.3, "upper_mark_eV": -0.4}, "Ni 3d": {"electrons_per_atom": 8.7, "centre_eV": -2.85, "lower_mark_eV": -3.8, "upper_mark_eV": -1.6}, "Sb 5s": {"electrons_per_atom": 1.6, "centre_eV": -10.03, "lower_mark_eV": -10.9, "upper_mark_eV": -6.6}, "Sb 5p": {"electrons_per_atom": 3.8, "centre_eV": -3.32, "lower_mark_eV": -5.2, "upper_mark_eV": -1.2}}, "states_at_the_fermi_level_per_eV_per_atom": 0.51, "mean_states_per_eV_per_atom_in_ranges_from_the_fermi_level": {"−1.5 to 0 eV": 0.85, "−0.3 to 0 eV": 0.52, "0 to 0.3 eV": 1.16, "0 to 1.5 eV": 1.04}, "shares_at_the_fermi_level_percent": {"Ti 3d": 81, "Ni 3d": 9, "Sb 5p": 4, "the rest": 5}, "states_at_the_fermi_level_per_eV_per_atom_of_its_element": {"Ti 3d": 0.73, "Ni 3d": 0.33, "Sb 5s": 0.005, "Sb 5p": 0.071}}, "structure": {"cell": {"a": 10.405, "c": 4.787}, "sites": [["Ti", "16k", 0.0797, 0.2036, 0], ["Ni", "4a", 0, 0, 0.25], ["Sb", "8h", 0.1456, 0.6456, 0]], "relaxed_in": "r²SCAN", "starting_structure": "a calculated one, made by putting other elements into a structure from the Materials Project or the Crystallography Open Database and relaxing it with the learned potential PET-OMat"}, "ground_state": {"method": "r²SCAN", "program": "our DFT code", "energy_above_hull_meV_per_atom": 41, "magnetic_order": "antiferromagnetic"}, "notes_on_the_results": {"notes": ["Within 1.5 eV of the Fermi level the density of states, per eV and atom and averaged over about 0.1 eV, is highest (1.40) at +0.25 eV. Within 1.5 eV of the Fermi level it is lowest (0.45) at −0.05 eV."]}, "run_times": {"this_property": ["Our DFT code, r²SCAN single point with density of states (28 atoms, 128 k-points, 686-point k-mesh for the density of states, spin-polarised): 2.1 min on 16 vCPUs (AMD EPYC)."]}}